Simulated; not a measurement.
{"formula": "C4H4BrCsN2O3", "space_group": "P2_1/c", "property": "orbital make-up of the electronic states", "method": {"name": "r²SCAN+rVV10, with Löwdin's projections of the states", "program": "our DFT code", "known_error": "In our tests on 61 crystals, our DFT code and VASP agreed within 0.05 eV on a centre and 1 point on a share nine times in ten, but another choice of orbitals often changes a share by 10 to 60% of itself, and typically moves a centre by 0.1 eV, or by 0.3 for an early metal's d and 0.7 for a metal's p."}, "notes": ["Our DFT code projects the states on free atoms' orbitals, made orthogonal by Löwdin's method, and our own script averages over energy, so counts and shares are approximate.", "A shell's centre is the mean energy of the middle 80% of its filled states, over all its element's atoms, and its marks are the means around their 10% and 90% points. Its count includes its share of the bonds, so a formally empty shell has one too.", "Energies are from the valence-band top, and states are counted down to −12 eV, or −17 for Cs 5p. A shell may have gaps between its marks, so its centre is a mean and needn't be a level. Weight in a distant band can pull a mark far out, and the centre too.", "The shares of the highest filled and the lowest empty state are means over any states that are degenerate with them. Those within 0.3 eV can differ, since a flatter band nearby can outweigh that state.", "The rest of the states lies in shells that aren't named, such as most elements' outer s, or in no orbital, as between the atoms. Most metals' empty p shells aren't projected on, so their neighbours' counts and shares take in part of that weight.", "The empty d shell of Cs isn't projected on, so the other atoms' shares take in part of that weight.", "These states are calculated without spin–orbit coupling, which would split Br 4p and Cs 5p.", "The remaining notes are on the crystal's structure and ground state.", "The gap in r²SCAN+rVV10 is typically 20 to 30% too narrow, by our tests."], "caution": "Some of these results are doubtful; see the notes after them.", "values": {"filled_shells": {"Cs 5p": {"electrons_per_atom": 6.0, "centre_eV": -6.18, "lower_mark_eV": -6.9, "upper_mark_eV": -5.2}, "C 2p": {"electrons_per_atom": 2.1, "centre_eV": -6.46, "lower_mark_eV": -10.4, "upper_mark_eV": -3.6}, "O 2p": {"electrons_per_atom": 4.6, "centre_eV": -3.64, "lower_mark_eV": -7.1, "upper_mark_eV": -1.1}, "N 2p": {"electrons_per_atom": 3.9, "centre_eV": -6.5, "lower_mark_eV": -11.6, "upper_mark_eV": -1.7}, "H 1s": {"electrons_per_atom": 0.6, "centre_eV": -6.66, "lower_mark_eV": -10.0, "upper_mark_eV": -3.6}, "Br 4p": {"electrons_per_atom": 5.8, "centre_eV": -0.33, "lower_mark_eV": -0.7, "upper_mark_eV": -0.1}}, "shares_within_0.3_eV_of_the_valence_band_top_percent": {"Br 4p": 94, "O 2p": 1, "N 2p": 1, "C 2p": 1, "the rest": 2}, "shares_within_0.3_eV_of_the_conduction_band_bottom_percent": {"C 2p": 55, "O 2p": 31, "H 1s": 8, "Br 4p": 1, "the rest": 5}, "shares_of_the_highest_filled_state_percent": {"Br 4p": 94, "O 2p": 2, "N 2p": 1, "C 2p": 1, "the rest": 2}, "shares_of_the_lowest_empty_state_percent": {"C 2p": 55, "O 2p": 30, "H 1s": 9, "N 2p": 1, "Br 4p": 1, "the rest": 6}}, "structure": {"cell": {"a": 8.974, "b": 9.06, "c": 13.546, "beta": 131.85}, "sites": [["Cs", "4e", 0.1399, 0.1088, 0.3651], ["C", "4e", 0.233, 0.6356, 0.6608], ["C", "4e", 0.3432, 0.7296, 0.1762], ["C", "4e", 0.3399, 0.5116, 0.5573], ["C", "4e", 0.3995, 0.7234, 0.0943], ["O", "4e", 0.1416, 0.6288, 0.6981], ["O", "4e", 0.3641, 0.1045, 0.0226], ["O", "4e", 0.4548, 0.6109, 0.0779], ["N", "4e", 0.2517, 0.5135, 0.6095], ["N", "4e", 0.3962, 0.6444, 0.5429], ["H", "4e", 0.2002, 0.0871, 0.1128], ["H", "4e", 0.2641, 0.6289, 0.1621], ["H", "4e", 0.4861, 0.7313, 0.2799], ["H", "4e", 0.4683, 0.6382, 0.5079], ["Br", "4e", 0.126, 0.1801, 0.6315]], "relaxed_in": "r²SCAN+rVV10", "starting_structure": "a measured one from the Crystallography Open Database"}, "ground_state": {"method": "r²SCAN+rVV10", "program": "our DFT code", "energy_above_hull_meV_per_atom": 86, "magnetic_order": "none"}, "notes_on_the_results": {"notes": ["What a shell has below the lowest energy that is counted, as in the 2s bands of N, O and F, is left out, so its count can be short. That limit may run through a band here, so the marks and centres of C 2p, N 2p and H 1s may depend on it.", "The highest energy at which Cs 5p holds most of the states is −6.21 eV, with no empty range between that and the next filled states."]}, "run_times": {"this_property": ["Our DFT code, r²SCAN+rVV10 single point with density of states (60 atoms, 3×3×3 k-mesh, 252-point k-mesh for the density of states): 2.4 min on 16 vCPUs (AMD EPYC)."]}}